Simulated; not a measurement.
{"formula": "LiPdF6", "space_group": "R-3", "property": "magnetic ordering temperature, exchange couplings and magnons", "method": {"name": "r²SCAN linear response, with a classical Monte Carlo", "program": "The DFT code and UppASD 6.0.2"}, "notes": ["These values belong to the calculated collinear order, which may well not be the real one, and another order would have others.", "The spins are turned slightly, with all the electrons free to relax, and the energy is mapped on E = −Σ J e·e over pairs of unit vectors, so a positive J favours parallel spins.", "The Curie–Weiss temperature is much rougher than an ordering temperature, and can have the wrong sign where couplings compete.", "A coupling's neighbours are the number of such pairs that an atom of its first site has, on average.", "The remaining notes are on the crystal's structure and ground state.", "Without a U, r²SCAN can turn an insulating oxide or halide with moments into a metal.", "r²SCAN can give a metal moments that are too large, or that the real one lacks, and can choose the wrong order."], "caution": "Some of these results are doubtful; see the notes after them.", "structure": {"cell": {"a": 4.908, "c": 13.351}, "sites": [["Li", "3a", 0, 0, 0], ["Pd", "3b", 0, 0, 0.5], ["F", "18f", 0.0139, 0.3611, 0.2479]], "relaxed_in": "r²SCAN", "starting_structure": "a calculated one, made by putting other elements into a structure from the Materials Project or the Crystallography Open Database and relaxing it with the learned potential PET-OMat"}, "values": {"curie_temperature_K": 135, "mean_field_temperature_K": 175, "curie_weiss_temperature_K": 175, "model_keeps_the_order": true, "magnon_bandwidth_meV": 124, "spin_wave_stiffness_meV_Å2": 339, "exchange_stiffness_pJ_per_m": 1.5, "mean_spins_with_what_they_induce_μB": {"Pd": 1.0}, "chief_couplings": [{"pair": "Pd–Pd", "distance_Å": 4.91, "neighbours": 6, "J_meV": 3.9}, {"pair": "Pd–Pd", "distance_Å": 5.28, "neighbours": 6, "J_meV": 4.1}, {"pair": "Pd–Pd", "distance_Å": 8.72, "neighbours": 6, "J_meV": -0.24}, {"pair": "Pd–Pd", "distance_Å": 8.72, "neighbours": 6, "J_meV": 0.05}, {"pair": "Pd–Pd", "distance_Å": 9.34, "neighbours": 6, "J_meV": -0.21}]}, "ground_state": {"method": "r²SCAN", "program": "dft", "energy_above_hull_meV_per_atom": 0, "magnetic_order": "ferromagnetic"}, "notes_on_the_results": {"notes": ["An oxide or a halide without a gap is often a false metal, whose couplings can be far from the real crystal's.", "In this calculation it is a metal. The moment on F (0.10 μB) counts as induced, and not as a spin. Induced moments are by Hirshfeld's partitioning.", "All of one atom's couplings add up to: Pd +45.2 meV. The model fades them out between 12 and 24 Å, and each sum is of the faded ones, though the chief couplings are given whole.", "In the model this order is stable against every small turn, so no spiral, canting or other order lies lower.", "Moments this small change their size as they turn, which the model leaves out, so the temperatures may be wrong by a factor of two or more.", "The magnons are from linear spin-wave theory without anisotropy. The higher magnons would be broadened by the electrons' spin flips. The model holds these small moments at a fixed size, so its magnons may be far off.", "The response is on a k-mesh of 1,000 points, with a smearing of 0.1 eV.", "A metal's distant couplings converge slowly. In our test on 142 metals of up to 16 atoms, by the force theorem, a k-mesh 1.5 times as fine, with the couplings faded out by 36 Å, changed the mean-field temperature by a median 1%. It changed those stiffnesses and magnon speeds that we would give as values by a median 3%, and one in ten by over 14%, and it reversed the order's stability against small turns in 9 of the metals.", "The remaining notes are on the crystal's structure and ground state.", "The Pd ions lie on a symmetry axis and, by a rough count from the net moment, may have their d level partly filled. Uniform strains that split it led to no clearly lower state, but no run started from a Jahn–Teller distortion that alternates from ion to ion. So r²SCAN could have missed a gap that needs such a distortion, or an order of the orbitals or charges."]}, "run_times": {"this_property": ["r²SCAN single point (8 atoms, 196 k-points, spin-polarised, light settings): 5 s on 4 vCPUs (AMD EPYC).", "r²SCAN single point with exchange couplings (8 atoms, 10×10×10 k-mesh, spin-polarised): 13 min on 4 vCPUs (Intel Xeon).", "UppASD, classical Heisenberg Monte Carlo temperature scan with the model's ground state and spin waves (1 spin and 316 couplings per cell, supercells of some thousands of spins): 3.4 min on 2 vCPUs (AMD EPYC).", "Together these used 61 vCPU-minutes."]}}